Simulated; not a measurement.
{"formula": "Ti4CuGaN2", "space_group": "P-6m2", "property": "orbital make-up of the electronic states", "method": {"name": "r²SCAN, with Löwdin's projections of the states", "program": "our DFT code", "known_error": "In our tests on 61 crystals, our DFT code and VASP agreed within 0.05 eV on a centre and 1 point on a share nine times in ten, but another choice of orbitals often changes a share by 10 to 60% of itself, and typically moves a centre by 0.1 eV, or by 0.3 for an early metal's d and 0.7 for a metal's p."}, "notes": ["Our DFT code projects the states on free atoms' orbitals, made orthogonal by Löwdin's method, and our own script averages over energy, so counts and shares are approximate.", "A shell's centre is the mean energy of the middle 80% of its filled states, over all its element's atoms, and its marks are the means around their 10% and 90% points. Its count includes its share of the bonds, so a formally empty shell has one too.", "What a shell has below the lowest energy that is counted, as in the 2s bands of N, O and F, is left out, so its count can be short.", "Energies are from the Fermi level, and states are counted down to −12 eV, or −17 for Ga 4s. A shell may have gaps between its marks, so its centre is a mean and needn't be a level. Weight in a distant band can pull a mark far out, and the centre too.", "Densities of states are of both spins, and are converged to about 5%, except beside narrow peaks and in dips. Those at the Fermi level are averaged over about 0.1 eV, so beside a steep edge they take in its tail.", "The rest of the states lies in shells that aren't named, such as most elements' outer s, or in no orbital, as between the atoms. Most metals' empty p shells aren't projected on, so their neighbours' counts and shares take in part of that weight."], "values": {"filled_shells": {"Ti 3d": {"electrons_per_atom": 2.7, "centre_eV": -2.45, "lower_mark_eV": -6.0, "upper_mark_eV": -0.3}, "Cu 3d": {"electrons_per_atom": 9.7, "centre_eV": -3.04, "lower_mark_eV": -3.6, "upper_mark_eV": -2.2}, "Ga 4s": {"electrons_per_atom": 1.2, "centre_eV": -6.26, "lower_mark_eV": -9.3, "upper_mark_eV": -2.9}, "Ga 4p": {"electrons_per_atom": 2.3, "centre_eV": -2.94, "lower_mark_eV": -7.4, "upper_mark_eV": -1.1}, "N 2p": {"electrons_per_atom": 4.1, "centre_eV": -5.55, "lower_mark_eV": -6.7, "upper_mark_eV": -4.4}}, "states_at_the_fermi_level_per_eV_per_atom": 0.55, "mean_states_per_eV_per_atom_in_ranges_from_the_fermi_level": {"−1.5 to 0 eV": 0.59, "−0.3 to 0 eV": 0.56, "0 to 0.3 eV": 0.42, "0 to 1.5 eV": 0.58}, "shares_at_the_fermi_level_percent": {"Ti 3d": 78, "Cu 3d": 5, "Ga 4p": 3, "N 2p": 3, "the rest": 11}, "states_at_the_fermi_level_per_eV_per_atom_of_its_element": {"Ti 3d": 0.85, "Cu 3d": 0.22, "Ga 4s": 0.011, "Ga 4p": 0.13, "N 2p": 0.055}}, "structure": {"cell": {"a": 2.983, "c": 13.124}, "sites": [["Ti", "2g", 0, 0, 0.335], ["Ti", "2h", "1/3", "2/3", 0.1588], ["Cu", "1a", 0, 0, 0], ["Ga", "1d", "1/3", "2/3", 0.5], ["N", "2i", "2/3", "1/3", 0.2468]], "relaxed_in": "r²SCAN", "starting_structure": "a calculated one from the Open Quantum Materials Database"}, "ground_state": {"method": "r²SCAN", "program": "our DFT code", "energy_above_hull_meV_per_atom": 73, "magnetic_order": "none"}, "notes_on_the_results": {"notes": ["Within 1.5 eV of the Fermi level the density of states, per eV and atom and averaged over about 0.1 eV, is highest (0.92) at the upper end of that range. Within 1.5 eV of the Fermi level it is lowest (0.32) at +0.25 eV."]}, "run_times": {"this_property": ["Our DFT code, r²SCAN single point with density of states (8 atoms, 588 k-points, 3,125-point k-mesh for the density of states): 32 s on 4 vCPUs (AMD EPYC)."]}}